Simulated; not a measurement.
{"material": "Hf0.5Zr0.5O2 with Ba on 3.12% of the cation sites and W on 3.12% of the cation sites, stress-free", "wanted": "its permittivity, stiffness and piezoelectric constants", "series": ["Hf0.5Zr0.5O2 with 1 X on cation sites and 1 W on cation sites, in a cell of 32 formula units, stress-free: the element X changes", "Fluorite oxides with 1 Ba on cation sites and 1 W on cation sites, in a cell of 32 formula units, stress-free: the host changes", "Hf0.5Zr0.5O2 with n Ba on cation sites and n W on cation sites, in a cell of 32 formula units, stress-free: the number n changes"], "method": "Plane-wave PAW DFT in our DFT code, at 0 K, in a neutral periodic cell of 32 formula units, Hf15Zr15BaWO64, with a smooth cutoff centred at 570 eV (510 in HSE06). Structures were searched with the learned potential PET-MAD, and relaxed on the forces of r²SCAN+rVV10. The cations are in one fixed quasi-random arrangement. The search for the tetragonal phase leans against forms in which Hf and Zr lose their eighth bond, so such a form can lie lower. The cell's edges are relaxed and its angles held, but for the monoclinic one. Values in r²SCAN, PBEsol, LDA and HSE06 are each relaxed again in that functional, on its own lattice. Gaps are between the last filled and the first empty level on four k-points that include Γ, after a search for lower electronic states. Optical permittivities and Born charges are by perturbation theory, on k-points that our DFT code refines. The ions' harmonic response, the stiffness and the Berry phases are by finite differences on the k-point (¼, ¼, ¼), and in HSE06 on those four points.", "definitions": "Permittivities are relative and at fixed strain, stiffnesses are at fixed field, and piezoelectric constants are the proper ones. All are those of one domain, with no part from moving walls, hopping defects or a change of phase. Axes 1, 2 and 3 are x, y and z, which lie along or near each cell's a, b and c. In the polar phase a is the long axis, and c points along the polarisation as counted from the fluorite structure. The tetragonal phase has a cell like the fluorite's, and its fourfold axis is that of its largest shift, which is usually a. d33f is along c, with the plane across it clamped. A mean is a third of the trace. The effective polar frequency is that at which one vibration with all the Born charges' strength would give the ions' part of the permittivity. The shifts are means along axis 3, for a field or a strain along it, and linearity is tested only there. Coordinations are Hoppe's effective ones.", "known_errors": ["Mean errors of r²SCAN+rVV10 against measurements at room temperature, with marks that were set beforehand: monoclinic and polar fluorites' static permittivity, 17% on 4 values (mark 25%); bulk yttria-stabilised zirconia's static permittivity, 21% on 4 values (mark 20%) and 44% on 1 change with doping, which misses; doped tetragonal and cubic films' static permittivity, 41% on 6 values (mark 25%), which misses; yttria-stabilised zirconia's optical permittivity, 9% on 1 value (mark 10%).", "For HfO2 and its alloys alone, the sizes were off by these amounts: static permittivity −31 to +145% (8 values).", "For ZrO2 and its alloys alone, the sizes were off by these amounts: static permittivity −11 to +27% (6 values); optical permittivity +9% (1 value).", "Laboratories differ by up to about half on these permittivities. Stiffnesses, piezoelectric constants, strained films and uncompensated vacancies weren't checked against measurements.", "Against denser k-meshes, in one or two doped cells, the semilocal permittivities, stiffnesses and e33 moved by 0.2% at most, and the shears' e by under 2%, but the one k-point splits tetragonal HfO2's two equal principal values by up to 6%.", "In 16 polar cells VASP, along our DFT code's patterns of shifts, differed on average by 2.9% in the ions' part of ε33, 3.7% in e33 and 0.6% in C33.", "In 3 doped hafnias, the standard deviation between two or three quasi-random arrangements was 0 to 2% in the monoclinic phase's mean static permittivity, 1 to 5% in the polar one's, 18 to 39% in the tetragonal one's and 7 to 43% in e33.", "In 5 doped zirconias, the standard deviation between two or three quasi-random arrangements was 0 to 1% in the monoclinic phase's mean static permittivity, 1 to 10% in the polar one's, 2 to 7% in the tetragonal one's and 3 to 32% in e33."], "phases": {"polar orthorhombic (Pca2₁)": {"mean_static_permittivity": {"r²SCAN+rVV10": 25.1, "r²SCAN": 26.5, "PBEsol": 26.5, "LDA": 24.6, "HSE06": 26.0}, "static_permittivity_11_22_33": {"r²SCAN+rVV10": [21.6, 27.4, 26.2], "r²SCAN": [22.1, 29.4, 28.1], "PBEsol": [23.0, 29.5, 27.0], "LDA": [21.7, 27.3, 24.9], "HSE06": [21.3, 28.6, 28.0]}, "mean_optical_permittivity": {"r²SCAN+rVV10": 4.95, "r²SCAN": 4.91, "PBEsol": 5.4, "LDA": 5.41, "HSE06": 4.57}, "e33_C_per_m2": {"r²SCAN+rVV10": -1.86, "r²SCAN": -1.89, "PBEsol": -1.7, "LDA": -1.87, "HSE06": -2.05}, "e31_C_per_m2": {"r²SCAN+rVV10": -2.51, "r²SCAN": -3.31, "PBEsol": -2.35, "LDA": -1.81, "HSE06": -3.79}, "e32_C_per_m2": {"r²SCAN+rVV10": -1.79, "r²SCAN": -1.96, "PBEsol": -1.67, "LDA": -1.57, "HSE06": -2.05}, "e15_C_per_m2": {"r²SCAN+rVV10": -0.33, "r²SCAN": -0.47, "PBEsol": -0.31, "LDA": -0.21, "HSE06": -0.55}, "e24_C_per_m2": {"r²SCAN+rVV10": 0.73, "r²SCAN": 0.69, "PBEsol": 0.77, "LDA": 0.8, "HSE06": 0.54}, "d33_pm_per_V": {"r²SCAN+rVV10": -3.2, "r²SCAN": -2.7, "PBEsol": -2.8, "LDA": -3.8, "HSE06": -3.3}, "d31_pm_per_V": {"r²SCAN+rVV10": -6.3, "r²SCAN": -11.6, "PBEsol": -6.0, "LDA": -3.1, "HSE06": -16.5}, "d32_pm_per_V": {"r²SCAN+rVV10": -1.5, "r²SCAN": -1.2, "PBEsol": -1.5, "LDA": -1.5, "HSE06": -0.7}, "d15_pm_per_V": {"r²SCAN+rVV10": -4.0, "r²SCAN": -6.5, "PBEsol": -4.0, "LDA": -2.4, "HSE06": -8.7}, "d24_pm_per_V": {"r²SCAN+rVV10": 8.5, "r²SCAN": 8.2, "PBEsol": 9.7, "LDA": 9.4, "HSE06": 6.2}, "d33f_pm_per_V": {"r²SCAN+rVV10": -5.38, "r²SCAN": -5.44, "PBEsol": -5.06, "LDA": -5.47, "HSE06": -5.86}, "C11_C22_C33_GPa": {"r²SCAN+rVV10": [320, 375, 349], "r²SCAN": [259, 366, 351], "PBEsol": [313, 361, 340], "LDA": [365, 383, 347], "HSE06": [222, 368, 355]}, "C23_C13_C12_GPa": {"r²SCAN+rVV10": [127, 91, 129], "r²SCAN": [121, 70, 104], "PBEsol": [126, 95, 129], "LDA": [134, 115, 154], "HSE06": [117, 51, 88]}, "C44_C55_C66_GPa": {"r²SCAN+rVV10": [87, 82, 120], "r²SCAN": [85, 71, 113], "PBEsol": [81, 77, 114], "LDA": [86, 88, 125], "HSE06": [87, 65, 112]}, "Hill_bulk_and_shear_moduli_GPa": {"r²SCAN+rVV10": [192, 103], "r²SCAN": [170, 97], "PBEsol": [190, 97], "LDA": [210, 105], "HSE06": [154, 95]}, "gap_eV": {"r²SCAN+rVV10": 2.64, "r²SCAN": 2.76, "PBEsol": 2.32, "LDA": 2.2, "HSE06": 3.96}, "lattice_constants_A": {"r²SCAN+rVV10": [5.275, 5.066, 5.091], "r²SCAN": [5.298, 5.077, 5.107], "PBEsol": [5.265, 5.06, 5.084], "LDA": [5.216, 5.023, 5.04], "HSE06": [5.294, 5.07, 5.102]}, "what_explains_them_in_r²SCAN+rVV10": {"volume_per_cation_site_A3": 34.01, "density_g_per_cm3": 8.226, "by_element": {"Ba": {"coordination": 6.9, "bond_A": 2.488, "bader_charge_e": 1.54, "mean_born_charge_e": 2.93, "shift_against_O_pm_per_MV_per_cm": 1.03, "shift_against_O_pm_per_percent_of_strain": -3.22}, "Hf": {"coordination": 6.6, "bond_A": 2.132, "bader_charge_e": 2.73, "mean_born_charge_e": 5.28, "shift_against_O_pm_per_MV_per_cm": 0.89, "shift_against_O_pm_per_percent_of_strain": -1.33}, "Zr": {"coordination": 6.6, "bond_A": 2.142, "bader_charge_e": 2.68, "mean_born_charge_e": 5.34, "shift_against_O_pm_per_MV_per_cm": 0.88, "shift_against_O_pm_per_percent_of_strain": -1.19}, "W": {"coordination": 6.1, "bond_A": 1.968, "bader_charge_e": 3.13, "mean_born_charge_e": 6.67, "shift_against_O_pm_per_MV_per_cm": 0.77, "shift_against_O_pm_per_percent_of_strain": -1.43}, "O": {"coordination": 3.3, "bond_A": 2.128, "bader_charge_e": -1.34, "mean_born_charge_e": -2.64}}, "largest_shear_stress_that_the_held_shape_leaves_GPa": 0.5, "anions'_mean_polar_shift_A": 0.282, "effective_polar_frequency_per_cm": 291, "ions'_part_of_the_permittivity_33": {"linear": 21.3, "between fields of ±1 MV/cm": 21.3}, "with_the_ions_clamped": {"e33_C_per_m2": 0.63, "C33_GPa": 430}, "ions'_part_of_e33_C_per_m2": {"linear": -2.49, "between strains of ±0.5%": -2.49}}}, "tetragonal (P4₂/nmc)": {"not_found": "It relaxed to a structure nearer to the polar phase. It ended 0.20 Å rms from the pure polar phase, with 1 atom over 0.7 Å from its sites, and 18% of the way to the Pbcn phase."}, "monoclinic (P2₁/c)": {"mean_static_permittivity": {"r²SCAN+rVV10": 20.0, "r²SCAN": 20.6, "PBEsol": 20.9, "LDA": 19.7, "HSE06": 20.6}, "static_permittivity's_principal_values": {"r²SCAN+rVV10": [16.2, 21.0, 22.7], "r²SCAN": [16.7, 21.6, 23.4], "PBEsol": [17.0, 21.9, 23.9], "LDA": [16.1, 20.7, 22.5], "HSE06": [16.9, 20.8, 24.1]}, "mean_optical_permittivity": {"r²SCAN+rVV10": 4.84, "r²SCAN": 4.79, "PBEsol": 5.24, "LDA": 5.27, "HSE06": 4.44}, "Hill_bulk_and_shear_moduli_GPa": {"r²SCAN+rVV10": [161, 93]}, "gap_eV": {"r²SCAN+rVV10": 2.41, "r²SCAN": 2.43, "PBEsol": 2.09, "LDA": 2.05, "HSE06": 3.62}, "lattice_constants_A": {"r²SCAN+rVV10": [5.262, 5.128, 5.229], "r²SCAN": [5.31, 5.158, 5.225], "PBEsol": [5.274, 5.133, 5.216], "LDA": [5.212, 5.082, 5.183], "HSE06": [5.334, 5.167, 5.201]}, "what_explains_them_in_r²SCAN+rVV10": {"angles_deg": [90.0, 90.0, 98.7], "volume_per_cation_site_A3": 34.87, "density_g_per_cm3": 8.023, "by_element": {"Ba": {"coordination": 6.6, "bond_A": 2.477, "bader_charge_e": 1.53, "mean_born_charge_e": 2.89, "shift_against_O_pm_per_MV_per_cm": 0.6}, "Hf": {"coordination": 6.7, "bond_A": 2.129, "bader_charge_e": 2.72, "mean_born_charge_e": 5.22, "shift_against_O_pm_per_MV_per_cm": 0.57}, "Zr": {"coordination": 6.7, "bond_A": 2.142, "bader_charge_e": 2.68, "mean_born_charge_e": 5.28, "shift_against_O_pm_per_MV_per_cm": 0.59}, "W": {"coordination": 6.3, "bond_A": 1.975, "bader_charge_e": 3.13, "mean_born_charge_e": 6.81, "shift_against_O_pm_per_MV_per_cm": 0.57}, "O": {"coordination": 3.3, "bond_A": 2.129, "bader_charge_e": -1.34, "mean_born_charge_e": -2.61}}, "largest_shear_stress_that_the_held_shape_leaves_GPa": 0.7, "effective_polar_frequency_per_cm": 332, "ions'_part_of_the_permittivity_33": {"linear": 16.0, "between fields of ±1 MV/cm": 16.0}}}}, "changes": {"from": "Hf0.5Zr0.5O2, stress-free", "the polar phase's mean static permittivity": {"r²SCAN+rVV10": 2.2, "r²SCAN": 2.9, "PBEsol": 2.3, "LDA": 1.9, "HSE06": 3.3, "methods_agree_on_the_sign": "yes"}, "the polar phase's e33, in C/m²": {"r²SCAN+rVV10": -0.34, "r²SCAN": -0.52, "PBEsol": -0.26, "LDA": -0.26, "HSE06": -0.7, "methods_agree_on_the_sign": "yes"}, "the polar phase's d33 with its plane clamped, in pm/V": {"r²SCAN+rVV10": -1.5, "r²SCAN": -1.96, "PBEsol": -1.24, "LDA": -1.31, "HSE06": -2.54, "methods_agree_on_the_sign": "yes"}, "the monoclinic phase's mean static permittivity": {"r²SCAN+rVV10": 1.5, "r²SCAN": 1.8, "PBEsol": 1.5, "LDA": 1.2, "HSE06": 2.5, "methods_agree_on_the_sign": "yes"}}, "r²SCAN+rVV10_structure_of_the_polar_phase": {"cell_A": [[10.55, 0.0, 0.0], [0.0, 10.131, 0.0], [0.0, 0.0, 10.181]], "fractional_positions": {"Ba": "0.9944 0.0008 0.9994", "Hf": "0.9817 0.9905 0.4999; 0.0143 0.7593 0.2500; 0.9844 0.4904 0.4994; 0.0209 0.2554 0.7418; 0.7336 0.7572 0.4991; 0.7332 0.2561 0.4972; 0.5110 0.7582 0.7462; 0.5156 0.7608 0.2484; 0.4831 0.4932 0.0013; 0.4821 0.4966 0.4974; 0.5165 0.2562 0.7530; 0.2667 0.9898 0.2497; 0.2367 0.7545 0.9976; 0.2310 0.7596 0.4969; 0.2351 0.2637 0.0035", "Zr": "0.0154 0.7555 0.7463; 0.9875 0.4917 0.0011; 0.0164 0.2613 0.2553; 0.7637 0.9872 0.7461; 0.7637 0.9914 0.2558; 0.7373 0.7608 0.0077; 0.7650 0.4930 0.2487; 0.7273 0.2583 0.0052; 0.4847 0.9915 0.9991; 0.4839 0.9932 0.5007; 0.5117 0.2601 0.2523; 0.2649 0.9874 0.7513; 0.2676 0.4885 0.7487; 0.2650 0.4953 0.2524; 0.2372 0.2557 0.4976", "W": "0.7683 0.4865 0.7508", "O": "0.8571 0.8362 0.8617; 0.8822 0.8520 0.6203; 0.8673 0.8551 0.3793; 0.8663 0.8390 0.1384; 0.9269 0.5749 0.8039; 0.8112 0.5840 0.5817; 0.9315 0.5918 0.3260; 0.8149 0.5853 0.0645; 0.8532 0.3603 0.8673; 0.8843 0.3579 0.6267; 0.8626 0.3588 0.3778; 0.8834 0.3592 0.1247; 0.9222 0.0948 0.7806; 0.8082 0.0832 0.5533; 0.9347 0.0897 0.3187; 0.7952 0.1011 0.0878; 0.6147 0.8801 0.8737; 0.6318 0.8901 0.6231; 0.6147 0.8906 0.3767; 0.6295 0.8984 0.1260; 0.6874 0.6341 0.8065; 0.5664 0.6591 0.5693; 0.6837 0.6602 0.3215; 0.5696 0.6580 0.0715; 0.6188 0.3998 0.8710; 0.6481 0.3968 0.6338; 0.6139 0.3953 0.3808; 0.6286 0.3963 0.1273; 0.6767 0.1536 0.8270; 0.5661 0.1632 0.5745; 0.6770 0.1618 0.3244; 0.5538 0.1671 0.0679; 0.3701 0.8520 0.8743; 0.3829 0.8535 0.6243; 0.3645 0.8556 0.3746; 0.3897 0.8572 0.1239; 0.4353 0.5923 0.8229; 0.3162 0.5926 0.5702; 0.4341 0.5940 0.3222; 0.3222 0.5931 0.0720; 0.3696 0.3556 0.8739; 0.3932 0.3581 0.6236; 0.3655 0.3591 0.3748; 0.3803 0.3578 0.1247; 0.4314 0.0893 0.8174; 0.3166 0.0889 0.5707; 0.4330 0.0899 0.3221; 0.3107 0.0870 0.0685; 0.1329 0.8732 0.8592; 0.1307 0.8934 0.6192; 0.1133 0.8955 0.3747; 0.1518 0.8712 0.1374; 0.1760 0.6411 0.8264; 0.0658 0.6567 0.5690; 0.1797 0.6588 0.3246; 0.0591 0.6644 0.0643; 0.1135 0.3856 0.8754; 0.1371 0.3917 0.6242; 0.1156 0.3956 0.3783; 0.1353 0.4175 0.1254; 0.1776 0.1521 0.8264; 0.0662 0.1623 0.5640; 0.1863 0.1586 0.3228; 0.0779 0.1945 0.0857"}}, "run_times": ["one phase's search with PET-MAD, and its r²SCAN+rVV10 relaxations in our DFT code, 6 runs (96 atoms): 201 to 583 s each on 8 vCPUs (Intel Xeon).", "r²SCAN+rVV10 relaxations and responses to fields and strains, for 2 phases, in our DFT code (96 atoms): 3,778 s on 16 vCPUs (Intel Xeon 6975P-C).", "the phases relaxed again in r²SCAN, in our DFT code, with steps from PET-MAD (96 atoms): 184 s on 8 vCPUs (Intel Xeon).", "r²SCAN relaxations and responses to fields and strains, for 2 phases, in our DFT code (96 atoms): 2,503 s on 16 vCPUs (Intel Xeon).", "the phases relaxed again in PBEsol, in our DFT code, with steps from PET-MAD (96 atoms): 93 s on 8 vCPUs (Intel Xeon).", "PBEsol relaxations and responses to fields and strains, for 2 phases, in our DFT code (96 atoms): 935 s on 16 vCPUs (AMD EPYC).", "the phases relaxed again in LDA, in our DFT code, with steps from PET-MAD (96 atoms): 266 s on 8 vCPUs (Intel Xeon).", "LDA relaxations and responses to fields and strains, for 2 phases, in our DFT code (96 atoms): 1,177 s on 16 vCPUs (Intel Xeon).", "HSE06 relaxations and responses to fields and strains, for 2 phases, in our DFT code (96 atoms): 402 s on one H100."]}